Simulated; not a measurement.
{"formula": "Eu2Os3B5", "space_group": "C2", "property": "orbital make-up of the electronic states", "method": {"name": "r²SCAN, with Löwdin's projections of the states", "program": "our DFT code", "known_error": "In our tests on 61 crystals, our DFT code and VASP agreed within 0.05 eV on a centre and 1 point on a share nine times in ten, but another choice of orbitals often changes a share by 10 to 60% of itself, and typically moves a centre by 0.1 eV, or by 0.3 for an early metal's d and 0.7 for a metal's p."}, "notes": ["Our DFT code projects the states on free atoms' orbitals, made orthogonal by Löwdin's method, and our own script averages over energy, so counts and shares are approximate.", "A shell's centre is the mean energy of the middle 80% of its filled states, over all its element's atoms, and its marks are the means around their 10% and 90% points. Its count includes its share of the bonds, so a formally empty shell has one too.", "Energies are from the Fermi level, and states are counted down to −12 eV, or −17 for Eu 5d and B 2p. A shell may have gaps between its marks, so its centre is a mean and needn't be a level. Weight in a distant band can pull a mark far out, and the centre too.", "Densities of states are of both spins, and are converged to about 5%, except beside narrow peaks and in dips. Those at the Fermi level are averaged over about 0.1 eV, so beside a steep edge they take in its tail.", "The rest of the states lies in shells that aren't named, such as most elements' outer s, or in no orbital, as between the atoms. Most metals' empty p shells aren't projected on, so their neighbours' counts and shares take in part of that weight.", "The d shell of Eu is wide enough to take in part of the neighbours' states, so its weight in the filled states and at the Fermi level can be too high.", "These states are calculated without spin–orbit coupling, which would split Eu 4f and Os 5d.", "The remaining notes are on the crystal's structure and ground state.", "r²SCAN puts Eu's filled 4f levels too high, which narrows the gap of a compound of divalent Eu or closes it, and its volume can be 5% too small. It also binds trivalent Eu too weakly, by about 0.6 eV for each Eu atom beyond its usual error, in our test against measurement.", "r²SCAN can choose the wrong magnetic order in a metal."], "values": {"filled_shells": {"Eu 5d": {"electrons_per_atom": 1.6, "centre_eV": -3.25, "lower_mark_eV": -8.7, "upper_mark_eV": -0.5}, "Eu 4f": {"electrons_per_atom": 6.7, "centre_eV": -0.43, "lower_mark_eV": -0.7, "upper_mark_eV": -0.2}, "Os 5d": {"electrons_per_atom": 6.8, "centre_eV": -3.59, "lower_mark_eV": -6.7, "upper_mark_eV": -1.1}, "B 2p": {"electrons_per_atom": 2.4, "centre_eV": -4.52, "lower_mark_eV": -8.5, "upper_mark_eV": -1.7}}, "states_at_the_fermi_level_per_eV_per_atom": 0.57, "mean_states_per_eV_per_atom_in_ranges_from_the_fermi_level": {"−1.5 to 0 eV": 1.24, "−0.3 to 0 eV": 1.03, "0 to 0.3 eV": 0.34, "0 to 1.5 eV": 0.29}, "shares_at_the_fermi_level_percent": {"Eu 4f": 49, "Os 5d": 22, "Eu 5d": 13, "B 2p": 10, "the rest": 5}, "states_at_the_fermi_level_per_eV_per_atom_of_its_element": {"Eu 5d": 0.37, "Eu 4f": 1.4, "Os 5d": 0.43, "B 2p": 0.12}}, "structure": {"cell": {"a": 10.685, "b": 4.059, "c": 8.054, "beta": 125.23}, "sites": [["Eu", "4c", 0.165, 0, 0.7648], ["Os", "2a", 0, 0.2157, 0], ["Os", "4c", 0.1326, 0.4848, 0.4042], ["B", "2b", 0, 0.4946, 0.5], ["B", "4c", 0.0259, 0.7223, 0.12], ["B", "4c", 0.1456, 0.0011, 0.3129]], "relaxed_in": "r²SCAN", "starting_structure": "a measured one from the Crystallography Open Database"}, "ground_state": {"method": "r²SCAN", "program": "our DFT code", "energy_above_hull_meV_per_atom": 0, "magnetic_order": "antiferromagnetic"}, "notes_on_the_results": {"notes": ["Within 1.5 eV of the Fermi level the density of states, per eV and atom and averaged over about 0.1 eV, is highest (3.93) at −0.40 eV. It stays above half of that from −0.58 to −0.28 eV. Within 1.5 eV of the Fermi level it is lowest (0.16) at +0.35 eV.", "The remaining notes are on the crystal's structure and ground state.", "Spin–orbit coupling takes the ground state's density of states at the Fermi level from 0.57 to 0.70 per eV per atom."]}, "run_times": {"this_property": ["Our DFT code, r²SCAN single point with density of states (20 atoms, 243 k-points, 1,445-point k-mesh for the density of states, spin-polarised): 3.8 min on 16 vCPUs (AMD EPYC)."]}}